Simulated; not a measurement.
{"material": "amorphous SiO₂/largely crystalline HfO₂ with an oxide layer of 75% Ge and 25% Nb", "family": "dipole layers between amorphous silica and largely crystalline hafnia", "design": {"dopant": "Nb", "codopant": "Ge", "share": 75}, "added_cations_1e14_per_cm2": {"Ge": 5.44, "Nb": 1.81}, "method": "Learned potentials made this structure. NEP89 quenched the two films, and PET-MAD relaxed them, and then, with every mass set to 25 u, melted the middle of the stack at 5000 K, held it at 3200 K for 4.5 ps, cooled it to 1400 K in 9 ps and then to 100 K, and relaxed it. r²SCAN at 500 eV (PAW, Γ point, dipole correction) then relaxed it for up to 12 steps, towards 0.12 eV/Å. Atoms tagged 0 stayed where the potentials put them, and those tagged 2 moved as one body. The undoped stacks' and crystalline oxides' values were calculated beforehand in the DFT code, with the same PAW files. A threshold shift is the vacuum step of a blank, which is the same stack with a layer of HfO₂, less this stack's.", "check_against_measurements": "This method missed its check: for six elements, differences between mean shifts were 0.32 V off, where 0.25 was allowed and predicting no change gives 0.44. That supports a large change's direction, and not its size. The other quantities are unchecked. No measured shift was compared for Ge. No measured shift was compared for Nb.", "limits": "There is no silicon channel, gate metal or fixed charge, and the layer was put at the interface by hand. The potentials have no explicit long-range electrostatics. PET-MAD's energies favour large dipoles more than r²SCAN's do, so it probably exaggerates differences between layers. The slab's free faces can set its gap. The melt's height is fixed by an assumed volume for each oxide, which the added thickness mostly repeats.", "note": "This is one small glass. Its step scatters from glass to glass by 0.6 to 1.2 V, depending on the layer, so only the mean of many is a prediction. A state's shares are as the DFT code divides it among the atoms, and another division would give other shares.", "zero_of_the_shifts": "The blank only adds HfO₂ to HfO₂, which should shift nothing, yet its vacuum step lies 0.26 ± 0.05 V from that of the stack with no layer, for an unknown cause. So the zero of these shifts is unsure by about that much, and those from the blank were mostly more negative than the measured ones. This layer's mean shift is negative from the blank and positive from the stack with no layer, so the calculation doesn't show which way it moves a threshold.", "threshold_shift_of_all_cells_V": {"mean": -0.084, "standard_error": 0.078, "cells": 128, "mean_from_the_stack_with_no_layer": 0.18}, "r2SCAN": {"vacuum_step_hafnia_less_silica_eV": -1.575, "slab_gap_eV": 3.717, "highest_filled_state_shares": {"O": 0.95, "Si": 0.0, "Hf": 0.04, "Ge": 0.01, "Nb": 0.0}, "lowest_empty_state_shares": {"O": 0.4, "Si": 0.01, "Hf": 0.05, "Ge": 0.11, "Nb": 0.43}, "threshold_shift_V": -0.25, "largest_force_left_eV_per_angstrom": 0.425, "dopants": {"Ge": {"effective_coordination_number": 4.26, "oxygen_bond_angstrom": 1.78, "share_of_its_oxygens_on_Si": 0.23, "share_of_its_oxygens_on_Hf": 0.59}, "Nb": {"effective_coordination_number": 4.43, "oxygen_bond_angstrom": 1.887, "share_of_its_oxygens_on_Si": 0.0, "share_of_its_oxygens_on_Hf": 0.67}}, "Si_O_Si_bridges": 43, "oxygens_on_one_Si": 10, "O_O_bonds": 0}, "structure_from_the_learned_potentials": {"cell_angstrom": [10.5, 10.5, 29.0], "elements": "O Si O O O O O O Si Si O O O Si O O O Si O O Si O O O Si Si O Si Si Si Si O O O O O O Si Si O Si O Si O O O O O Si Si O O O Si O O O Si O O Si O Si O O Si Si O O O O O Hf O O O Hf O O O O O O O O O Hf O Hf O O O O O O O Hf O O O O O Hf O Hf O O O Hf O Hf Hf Hf O O O Hf O Hf Hf O O O Hf Hf O Hf O Hf O O Hf O O O Hf O Hf Hf Hf O Hf O O O O Ge O Ge Ge O Ge O O O O O O Ge O O O Ge O Nb O O Nb O", "tags": "1100001100011111010100011011000110001000100101011100010010010101011010002121112222112222121221221112211112122222121211112112212221221111121221111111111111111111111111111", "positions_angstrom": [[3.957, 2.663, 14.43], [0.654, 1.271, 9.143], [7.84, 9.416, 5.526], [8.157, 5.403, 7.315], [1.144, 0.239, 5.773], [3.814, 4.537, 5.513], [6.629, 8.648, 10.167], [6.652, 0.849, 9.61], [5.002, 1.686, 6.048], [2.759, 5.348, 6.476], [5.724, 2.92, 5.302], [1.883, 3.43, 11.472], [4.446, 9.924, 9.756], [4.161, 10.192, 11.34], [7.382, 4.906, 11.317], [5.855, 7.165, 12.407], [7.448, 3.324, 8.824], [8.913, 5.429, 11.108], [1.737, 1.59, 7.895], [2.813, 9.378, 11.76], [8.158, 5.497, 5.688], [0.932, 2.723, 5.575], [3.029, 6.828, 5.894], [9.22, 5.248, 9.533], [9.408, 8.478, 11.603], [9.995, 9.21, 8.578], [9.647, 8.655, 10.021], [0.307, 3.17, 11.386], [6.322, 9.556, 6.092], [4.019, 7.942, 6.51], [8.679, 4.283, 8.366], [5.292, 5.705, 9.871], [0.42, 1.552, 15.369], [1.177, 5.092, 6.375], [6.14, 9.698, 7.71], [0.122, 8.522, 5.53], [0.152, 9.306, 12.264], [4.744, 5.787, 8.372], [5.435, 4.437, 5.757], [9.903, 0.354, 8.628], [2.695, 8.944, 15.637], [5.652, 0.36, 5.432], [0.051, 3.935, 6.153], [4.116, 1.272, 11.573], [9.838, 3.474, 7.547], [5.457, 3.164, 10.187], [8.956, 8.503, 7.566], [1.302, 0.42, 10.378], [1.44, 10.253, 11.881], [6.207, 2.292, 9.003], [4.578, 7.365, 7.947], [5.369, 8.294, 5.678], [9.338, 4.465, 5.199], [6.483, 8.555, 11.813], [8.583, 6.984, 5.288], [2.973, 9.179, 6.419], [10.488, 2.564, 9.91], [1.333, 9.26, 6.376], [5.412, 1.902, 7.594], [10.014, 4.508, 11.8], [9.041, 8.372, 5.944], [5.416, 9.682, 12.244], [1.845, 1.586, 6.275], [7.999, 8.96, 12.278], [5.596, 4.886, 7.319], [5.835, 4.578, 10.925], [5.997, 9.875, 9.285], [3.397, 1.702, 5.866], [9.249, 6.867, 11.751], [3.217, 5.222, 8.059], [0.969, 8.95, 7.933], [6.674, 5.241, 5.058], [6.498, 7.714, 23.515], [1.817, 0.912, 12.956], [10.454, 5.976, 23.889], [1.189, 9.328, 19.925], [3.824, 1.618, 16.034], [9.698, 2.52, 20.128], [2.396, 9.472, 23.936], [5.201, 9.463, 23.885], [2.715, 4.216, 22.112], [10.495, 4.227, 21.926], [4.137, 9.599, 20.323], [4.274, 0.496, 18.131], [2.397, 5.966, 23.93], [7.97, 0.717, 22.124], [6.496, 0.715, 23.512], [7.642, 9.468, 23.942], [10.496, 4.405, 19.695], [0.001, 0.719, 21.929], [1.749, 9.031, 17.043], [10.446, 2.479, 23.88], [2.72, 0.717, 22.121], [7.104, 0.614, 18.271], [5.251, 7.709, 21.927], [7.973, 7.722, 22.131], [0.006, 0.645, 19.816], [1.564, 3.758, 14.189], [6.607, 6.08, 19.961], [5.244, 4.213, 21.919], [2.39, 2.471, 23.931], [4.221, 3.991, 18.47], [5.525, 0.616, 19.711], [6.599, 2.727, 19.35], [10.48, 7.964, 16.027], [0.003, 7.733, 21.936], [5.8, 6.169, 14.987], [7.967, 4.223, 22.119], [3.835, 5.966, 22.402], [7.638, 2.468, 23.93], [9.085, 5.972, 22.415], [1.247, 4.22, 23.509], [2.767, 9.684, 18.764], [5.25, 0.71, 21.924], [9.152, 9.501, 20.194], [5.2, 5.959, 23.881], [7.956, 9.292, 18.271], [4.111, 2.242, 20.259], [10.46, 7.695, 19.804], [5.267, 7.565, 19.758], [5.196, 2.467, 23.878], [3.224, 10.413, 15.316], [9.653, 8.054, 17.988], [1.253, 7.722, 23.519], [1.247, 0.72, 23.514], [4.029, 5.874, 20.318], [3.836, 9.467, 22.408], [7.642, 5.964, 23.94], [9.08, 2.472, 22.406], [1.866, 1.154, 19.296], [10.452, 9.48, 23.9], [3.831, 2.467, 22.401], [10.086, 4.486, 17.721], [3.456, 7.805, 18.716], [3.174, 6.001, 13.716], [5.598, 4.429, 19.889], [1.919, 3.977, 19.417], [6.493, 4.216, 23.507], [3.072, 2.43, 12.702], [9.089, 9.472, 22.42], [2.721, 7.719, 22.124], [3.033, 5.737, 18.393], [2.528, 2.445, 17.192], [9.389, 5.988, 20.319], [9.391, 9.581, 15.604], [5.012, 4.617, 12.357], [5.469, 7.222, 16.39], [0.468, 5.986, 15.378], [0.054, 2.814, 14.196], [2.054, 5.336, 14.922], [4.027, 8.041, 15.816], [9.698, 0.667, 16.218], [2.792, 5.386, 16.478], [6.534, 9.172, 19.698], [7.535, 4.318, 17.061], [1.529, 8.306, 14.738], [8.75, 6.766, 15.897], [6.678, 8.353, 17.03], [2.943, 2.63, 18.9], [9.752, 0.324, 17.951], [1.193, 6.314, 19.141], [8.338, 1.752, 16.183], [4.929, 6.053, 13.448], [5.138, 6.322, 17.856], [7.127, 2.48, 17.442], [10.187, 2.212, 12.601], [5.654, 2.269, 16.506], [9.125, 5.014, 16.214], [9.273, 3.884, 14.714]]}, "structure_after_r2SCAN": {"cell_angstrom": [10.5, 10.5, 29.0], "elements": "O Si O O O O O O Si Si O O O Si O O O Si O O Si O O O Si Si O Si Si Si Si O O O O O O Si Si O Si O Si O O O O O Si Si O O O Si O O O Si O O Si O Si O O Si Si O O O O O Hf O O O Hf O O O O O O O O O Hf O Hf O O O O O O O Hf O O O O O Hf O Hf O O O Hf O Hf Hf Hf O O O Hf O Hf Hf O O O Hf Hf O Hf O Hf O O Hf O O O Hf O Hf Hf Hf O Hf O O O O Ge O Ge Ge O Ge O O O O O O Ge O O O Ge O Nb O O Nb O", "tags": "1100001100011111010100011011000110001000100101011100010010010101011010002121112222112222121221221112211112122222121211112112212221221111121221111111111111111111111111111", "positions_angstrom": [[4.36, 2.217, 14.218], [0.668, 1.262, 9.133], [7.84, 9.416, 5.526], [8.157, 5.403, 7.315], [1.144, 0.239, 5.773], [3.814, 4.537, 5.513], [6.669, 8.588, 10.169], [6.68, 0.803, 9.602], [5.002, 1.686, 6.048], [2.759, 5.348, 6.476], [5.724, 2.92, 5.302], [1.912, 3.387, 11.486], [4.48, 9.822, 9.762], [4.188, 10.115, 11.337], [7.428, 4.901, 11.282], [5.845, 7.064, 12.408], [7.448, 3.324, 8.824], [8.994, 5.371, 11.117], [1.737, 1.59, 7.895], [2.822, 9.366, 11.783], [8.158, 5.497, 5.688], [0.932, 2.723, 5.575], [3.029, 6.828, 5.894], [9.269, 5.215, 9.535], [9.471, 8.431, 11.611], [9.995, 9.21, 8.578], [9.678, 8.644, 10.028], [0.342, 3.077, 11.386], [6.322, 9.556, 6.092], [4.019, 7.942, 6.51], [8.679, 4.283, 8.366], [5.321, 5.672, 9.859], [0.818, 0.712, 15.23], [1.177, 5.092, 6.375], [6.14, 9.698, 7.71], [0.122, 8.522, 5.53], [0.187, 9.322, 12.272], [4.744, 5.787, 8.372], [5.435, 4.437, 5.757], [9.903, 0.354, 8.628], [3.019, 8.326, 15.538], [5.652, 0.36, 5.432], [0.051, 3.935, 6.153], [4.116, 1.204, 11.476], [9.838, 3.474, 7.547], [5.462, 3.108, 10.133], [8.956, 8.503, 7.566], [1.343, 0.402, 10.352], [1.476, 10.279, 11.863], [6.239, 2.237, 8.972], [4.578, 7.365, 7.947], [5.369, 8.294, 5.678], [9.338, 4.465, 5.199], [6.507, 8.459, 11.815], [8.583, 6.984, 5.288], [2.973, 9.179, 6.419], [10.538, 2.57, 9.871], [1.333, 9.26, 6.376], [5.412, 1.902, 7.594], [9.981, 4.36, 11.841], [9.041, 8.372, 5.944], [5.449, 9.604, 12.238], [1.845, 1.586, 6.275], [8.031, 8.827, 12.287], [5.596, 4.886, 7.319], [5.926, 4.512, 10.826], [6.029, 9.818, 9.291], [3.397, 1.702, 5.866], [9.396, 6.805, 11.74], [3.217, 5.222, 8.059], [0.969, 8.95, 7.933], [6.674, 5.241, 5.058], [7.0, 6.912, 23.46], [1.932, 0.965, 12.944], [10.956, 5.173, 23.834], [1.661, 8.543, 19.87], [4.156, 1.007, 15.684], [10.183, 1.724, 20.117], [2.898, 8.669, 23.881], [5.703, 8.661, 23.83], [3.217, 3.414, 22.057], [10.997, 3.425, 21.871], [4.632, 8.792, 20.275], [4.722, -0.245, 18.14], [2.899, 5.164, 23.875], [8.473, -0.085, 22.07], [6.999, -0.088, 23.457], [8.145, 8.666, 23.887], [10.973, 3.608, 19.64], [0.503, -0.084, 21.874], [2.195, 8.435, 16.982], [10.949, 1.677, 23.825], [3.222, -0.086, 22.066], [7.552, -0.148, 18.16], [5.754, 6.906, 21.872], [8.475, 6.919, 22.076], [0.485, -0.14, 19.762], [1.989, 3.188, 14.167], [7.057, 5.267, 19.859], [5.746, 3.411, 21.864], [2.893, 1.668, 23.876], [4.723, 3.214, 18.365], [6.003, -0.176, 19.635], [7.036, 1.933, 19.208], [10.774, 7.227, 15.965], [0.505, 6.93, 21.881], [6.14, 5.664, 14.832], [8.469, 3.42, 22.064], [4.337, 5.163, 22.347], [8.14, 1.666, 23.876], [9.587, 5.169, 22.36], [1.749, 3.418, 23.454], [3.237, 8.924, 18.713], [5.752, -0.092, 21.869], [9.631, 8.714, 20.126], [5.702, 5.157, 23.826], [8.414, 8.552, 18.123], [4.59, 1.491, 20.203], [10.92, 6.913, 19.742], [5.731, 6.776, 19.689], [5.698, 1.664, 23.823], [3.56, 9.755, 15.05], [10.095, 7.267, 17.926], [1.755, 6.919, 23.464], [1.75, -0.082, 23.459], [4.506, 5.07, 20.247], [4.338, 8.665, 22.353], [8.145, 5.162, 23.885], [9.582, 1.669, 22.351], [2.335, 0.393, 19.223], [10.955, 8.677, 23.845], [4.333, 1.665, 22.346], [10.35, 3.678, 17.748], [3.876, 7.026, 18.678], [3.382, 5.466, 13.711], [6.061, 3.61, 19.833], [2.399, 3.185, 19.284], [6.995, 3.413, 23.452], [3.44, 2.649, 12.531], [9.591, 8.669, 22.365], [3.223, 6.917, 22.069], [3.496, 4.957, 18.354], [3.014, 1.679, 17.063], [9.884, 5.202, 20.28], [9.606, 8.856, 15.705], [5.104, 4.404, 12.256], [5.833, 6.61, 16.322], [0.917, 5.279, 15.628], [0.632, 1.986, 13.999], [2.434, 4.703, 15.006], [4.368, 7.413, 15.712], [10.094, -0.044, 16.179], [3.377, 4.637, 16.413], [7.007, 8.366, 19.559], [7.824, 3.509, 16.829], [1.81, 7.66, 14.698], [9.128, 5.985, 15.748], [7.09, 7.694, 16.881], [3.448, 1.823, 18.779], [10.222, -0.383, 17.902], [1.637, 5.522, 19.044], [8.758, 1.056, 16.119], [5.106, 5.803, 13.435], [5.588, 5.646, 17.755], [7.425, 1.689, 17.268], [10.267, 1.949, 12.443], [6.019, 1.289, 16.25], [9.5, 4.221, 16.171], [9.914, 3.082, 14.797]]}, "run_times": ["melt and quench of 2 cells with the learned potential PET-MAD, 64 runs (169 atoms): 3,325 to 6,371 s each on 4 vCPUs (AMD EPYC, Intel Xeon).", "r²SCAN relaxation, 128 runs (169 atoms): 109 to 1,990 s each on 16 vCPUs (AMD EPYC, Intel Xeon).", "HSE06 single point, 4 runs (169 atoms): 419 to 728 s each on 16 vCPUs (AMD EPYC, Intel Xeon)."]}